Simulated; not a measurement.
{"formula": "Hf2TiAgN", "space_group": "P4/mmm", "property": "a calculation that gave no result", "of": {"calculation": "magnetocrystalline anisotropy", "settings": {"functional": "r2SCAN", "self-consistent": false}}, "method": {"name": "magnetocrystalline anisotropy, for the crystal as relaxed in r²SCAN", "program": "dft"}, "notes": ["The remaining notes are on the crystal's structure and ground state.", "r²SCAN can give a metal moments that are too large, or that the real one lacks, and can choose the wrong order."], "structure": {"cell": {"a": 4.427, "c": 4.109}, "sites": [["Hf", "2e", 0, 0.5, 0.5], ["Ti", "1a", 0, 0, 0], ["Ag", "1c", 0.5, 0.5, 0], ["N", "1b", 0, 0, 0.5]], "relaxed_in": "r²SCAN", "starting_structure": "a calculated one from the Alexandria database"}, "ground_state": {"method": "r²SCAN", "program": "dft", "energy_above_hull_meV_per_atom": 75, "magnetic_order": "antiferromagnetic"}, "notes_on_the_results": {"notes": ["The anisotropy is not settled, since the spins' response to spin–orbit coupling could not be solved."]}, "run_times": {"this_calculation": ["r²SCAN single point with force-theorem magnetic anisotropy, stopped by an error (10 atoms, 216 k-points, spin-polarised): 53 s on 16 vCPUs (Intel Xeon)."]}}